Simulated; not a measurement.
{"formula": "MgV2Ru3", "space_group": "P4/mmm", "property": "Mössbauer parameters", "of": {"nucleus": "99Ru"}, "method": {"name": "r²SCAN", "program": "dft", "known_error": "In our tests its isomer shifts missed 11 measured ones by 0.06 mm/s on average, of a range of 1.9."}, "notes": ["The parameters are for atoms at rest. Velocities are for the γ ray of 89.4 keV. The coupling is eQVzz, for the excited level's tabulated quadrupole moment Q of +231 mb (Stone, IAEA, INDC(NDS)-0833, 2021). A site's number counts its element's sites in the structure's order.", "The isomer shift is against Ru metal, from the density at the nucleus by a straight line that is fitted to the measured shifts of 11 sites. Four of those are complex ions, which we calculated in salts of our own choice. We haven't compared this nucleus's calculated couplings with measured ones."], "structure": {"cell": {"a": 2.998, "c": 9.282}, "sites": [["Mg", "1a", 0, 0, 0], ["V", "2g", 0, 0, 0.3314], ["Ru", "1d", 0.5, 0.5, 0.5], ["Ru", "2h", 0.5, 0.5, 0.1903]], "relaxed_in": "r²SCAN", "starting_structure": "a calculated one from the Open Quantum Materials Database"}, "values": {"sites": {"Ru1": {"isomer_shift_mm_per_s": 0.04, "quadrupole_coupling_mm_per_s": -0.24, "Vzz_1e21_V_per_m2": -3.16, "asymmetry": 0, "Vzz_axis": "along c (towards a neighbouring Ru)"}, "Ru2": {"isomer_shift_mm_per_s": -0.06, "quadrupole_coupling_mm_per_s": 0.05, "Vzz_1e21_V_per_m2": 0.65, "asymmetry": 0, "Vzz_axis": "along c"}}, "mean_isomer_shift_mm_per_s": -0.03}, "ground_state": {"method": "r²SCAN", "program": "dft", "energy_above_hull_meV_per_atom": 0, "magnetic_order": "none"}, "notes_on_the_results": {"notes": ["By Löwdin's projections, Ru1's d orbitals hold 7.34 electrons, and dxy + dx²−y² − (dxz + dyz)/2 − dz² is +0.02, with z along the axis of Vzz; Ru2's d orbitals hold 7.56 electrons, and dxy + dx²−y² − (dxz + dyz)/2 − dz² is −0.07, with z along the axis of Vzz. These counts move charge from anions to cations, so they compare only between sites with like neighbours, and to about 0.03 electron. A positive imbalance makes Vzz more positive, but uneven p orbitals, which aren't counted, often outweigh it."]}, "run_times": {"this_property": ["r²SCAN single point with electric field gradients (6 atoms, 4,704 k-points): 10 s on 16 vCPUs (AMD EPYC).", "r²SCAN single point with electric field gradients (6 atoms, 2,250 k-points): 21 s on 4 vCPUs (AMD EPYC).", "r²SCAN single point (6 atoms, 1,024 k-points): 15 s on 4 vCPUs (AMD EPYC).", "Together these used 5.1 vCPU-minutes."]}}